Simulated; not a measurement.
{"formula": "Y2NiIr", "space_group": "P2_1/m", "property": "orbital make-up of the electronic states", "method": {"name": "r²SCAN, with Löwdin's projections of the states", "program": "our DFT code", "known_error": "In our tests on 61 crystals, our DFT code and VASP agreed within 0.05 eV on a centre and 1 point on a share nine times in ten, but another choice of orbitals often changes a share by 10 to 60% of itself, and typically moves a centre by 0.1 eV, or by 0.3 for an early metal's d and 0.7 for a metal's p."}, "notes": ["Our DFT code projects the states on free atoms' orbitals, made orthogonal by Löwdin's method, and our own script averages over energy, so counts and shares are approximate.", "A shell's centre is the mean energy of the middle 80% of its filled states, over all its element's atoms, and its marks are the means around their 10% and 90% points. Its count includes its share of the bonds, so a formally empty shell has one too.", "Energies are from the Fermi level, and states are counted down to −12 eV, or −17 for Y 4d. A shell may have gaps between its marks, so its centre is a mean and needn't be a level. Weight in a distant band can pull a mark far out, and the centre too.", "Densities of states are of both spins, and are converged to about 5%, except beside narrow peaks and in dips. Those at the Fermi level are averaged over about 0.1 eV, so beside a steep edge they take in its tail.", "The rest of the states lies in shells that aren't named, such as most elements' outer s, or in no orbital, as between the atoms. Most metals' empty p shells aren't projected on, so their neighbours' counts and shares take in part of that weight.", "The d shell of Y is wide enough to take in part of the neighbours' states, so its weight in the filled states and at the Fermi level can be too high.", "These states are calculated without spin–orbit coupling, which would split Ir 5d."], "caution": "The crystal's structure or ground state is in some doubt; see the notes after the results.", "structure": {"cell": {"a": 5.628, "b": 4.047, "c": 7.805, "beta": 110.33}, "sites": [["Y", "2e", 0.2123, 0.25, 0.4316], ["Y", "2e", 0.215, 0.25, 0.9252], ["Ni", "2e", 0.6466, 0.25, 0.7887], ["Ir", "2e", 0.642, 0.25, 0.284]], "relaxed_in": "r²SCAN", "starting_structure": "a calculated one from the Open Quantum Materials Database"}, "values": {"filled_shells": {"Y 4d": {"electrons_per_atom": 2.0, "centre_eV": -2.34, "lower_mark_eV": -4.1, "upper_mark_eV": -0.6}, "Ni 3d": {"electrons_per_atom": 8.9, "centre_eV": -1.66, "lower_mark_eV": -3.2, "upper_mark_eV": -0.9}, "Ir 5d": {"electrons_per_atom": 8.2, "centre_eV": -2.72, "lower_mark_eV": -3.7, "upper_mark_eV": -1.1}}, "states_at_the_fermi_level_per_eV_per_atom": 0.51, "mean_states_per_eV_per_atom_in_ranges_from_the_fermi_level": {"−1.5 to 0 eV": 1.4, "−0.3 to 0 eV": 0.51, "0 to 0.3 eV": 0.63, "0 to 1.5 eV": 0.84}, "shares_at_the_fermi_level_percent": {"Y 4d": 43, "Ni 3d": 18, "Ir 5d": 13, "the rest": 26}, "states_at_the_fermi_level_per_eV_per_atom_of_its_element": {"Y 4d": 0.44, "Ni 3d": 0.36, "Ir 5d": 0.26}}, "ground_state": {"method": "r²SCAN", "program": "our DFT code", "energy_above_hull_meV_per_atom": 6, "magnetic_order": "none"}, "notes_on_the_results": {"notes": ["Within 1.5 eV of the Fermi level the density of states, per eV and atom and averaged over about 0.1 eV, is highest (3.17) at −1.45 eV. It stays above half of that from −1.68 to −0.83 eV, which reaches beyond those 1.5 eV. Within 1.5 eV of the Fermi level it is lowest (0.32) at −0.50 eV.", "The remaining notes are on the crystal's structure and ground state.", "Learned potentials relaxed some other structures of this formula and put them higher, and DFT didn't calculate them, so one may still be lower."]}, "run_times": {"this_property": ["Our DFT code, r²SCAN single point with density of states (8 atoms, 315 k-points, 1,872-point k-mesh for the density of states): 39 s on 16 vCPUs (AMD EPYC)."]}}